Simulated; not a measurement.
{"material": "amorphous SiO₂/largely crystalline HfO₂ with an oxide layer of 50% Mo and 50% Pr", "family": "dipole layers between amorphous silica and largely crystalline hafnia", "design": {"dopant": "Pr", "codopant": "Mo", "share": 50}, "added_cations_1e14_per_cm2": {"Mo": 3.63, "Pr": 3.63}, "method": "Learned potentials made this structure. NEP89 quenched the two films, and PET-MAD relaxed them, and then, with every mass set to 25 u, melted the middle of the stack at 5000 K, held it at 3200 K for 4.5 ps, cooled it to 1400 K in 9 ps and then to 100 K, and relaxed it. r²SCAN in our DFT code at 500 eV (PAW, Γ point, dipole correction) then relaxed it for up to 12 steps, towards 0.12 eV/Å. Atoms tagged 0 stayed where the potentials put them, and those tagged 2 moved as one body. The undoped stacks' and crystalline oxides' values were calculated beforehand in our DFT code, with the same PAW files. A threshold shift is the vacuum step of a blank, which is the same stack with a layer of HfO₂, less this stack's. The learned potential is poor for open 4f shells, so it melted La in place of Pr, and only the DFT relaxation tells the two apart. There Pr is trivalent, with its 4f electrons held in the core, so their levels are left out of the gap.", "check_against_measurements": "This method missed its check: for six elements, differences between mean shifts were 0.32 V off, where 0.25 was allowed and predicting no change gives 0.44. That supports a large change's direction, and not its size. The other quantities are unchecked. No measured shift was compared for Mo. No measured shift was compared for Pr.", "limits": "There is no silicon channel, gate metal or fixed charge, and the layer was put at the interface by hand. The potentials have no explicit long-range electrostatics. PET-MAD's energies favour large dipoles more than r²SCAN's do, so it probably exaggerates differences between layers. The slab's free faces can set its gap. The melt's height is fixed by an assumed volume for each oxide, which the added thickness mostly repeats.", "note": "This is one small glass. Its step scatters from glass to glass by 0.6 to 1.2 V, depending on the layer, so only the mean of many is a prediction. A state's shares are as our DFT code divides it among the atoms, and another division would give other shares.", "caution": "Some of these results are doubtful; see the notes after them.", "zero_of_the_shifts": "The blank only adds HfO₂ to HfO₂, which should shift nothing, yet its vacuum step lies 0.26 ± 0.05 V from that of the stack with no layer, for an unknown cause. So the zero of these shifts is unsure by about that much, and those from the blank were mostly more negative than the measured ones.", "threshold_shift_of_all_cells_V": {"mean": -0.447, "standard_error": 0.077, "cells": 127, "mean_from_the_stack_with_no_layer": -0.185}, "r2SCAN": {"vacuum_step_hafnia_less_silica_eV": -0.634, "slab_gap_eV": 2.637, "highest_filled_state_shares": {"Si": 0.0, "O": 0.95, "Hf": 0.05, "Pr": 0.0, "Mo": 0.0}, "lowest_empty_state_shares": {"Si": 0.0, "O": 0.39, "Hf": 0.04, "Pr": 0.01, "Mo": 0.56}, "threshold_shift_V": -0.992, "largest_force_left_eV_per_angstrom": 0.099, "dopants": {"Mo": {"effective_coordination_number": 4.01, "oxygen_bond_angstrom": 1.775, "share_of_its_oxygens_on_Si": 0.12, "share_of_its_oxygens_on_Hf": 0.5}, "Pr": {"effective_coordination_number": 4.59, "oxygen_bond_angstrom": 2.339, "share_of_its_oxygens_on_Si": 0.47, "share_of_its_oxygens_on_Hf": 0.26}}, "Si_O_Si_bridges": 43, "oxygens_on_one_Si": 10, "O_O_bonds": 0}, "structure_from_the_learned_potentials": {"cell_angstrom": [10.5, 10.5, 30.0], "elements": "Si Si O O Si O O Si O Si Si Si O O O O Si Si O O O O Si O O O O O Si O Si O O O O O Si O Si O Si O O O O O O O O O Si O Si Si Si Si O Si O O O O O Si Si O O O O O O Si O O O O O O Hf O O O O O Hf O O Hf O Hf O O Hf O O O Hf Hf O Hf Hf O O Hf O O O O Hf Hf O Hf Hf Hf O O O O Hf O O O O O O O Hf O Hf Hf O O Hf O O O O Hf Hf Hf O Hf O O Pr O O O O O O O O O O O O O Pr O O Mo Pr Pr Mo O Mo O O Mo", "tags": "10011110111001011101001010100101101010011100011111101000111000010011101011221221211222222111112112122221121222212121111222111111212221212121112211111111111111111111111111", "positions_angstrom": [[5.995, 2.078, 11.33], [10.06, 7.42, 6.254], [2.42, 7.739, 7.393], [3.376, 8.111, 9.753], [9.835, 1.386, 12.732], [0.674, 3.382, 9.45], [6.561, 5.659, 10.102], [6.4, 3.985, 6.801], [5.584, 9.302, 9.858], [2.8, 0.201, 11.953], [6.996, 1.823, 14.157], [7.18, 6.887, 5.948], [9.618, 8.591, 7.306], [4.492, 2.08, 10.864], [2.889, 2.609, 8.317], [0.605, 9.489, 9.848], [10.336, 3.912, 10.705], [7.455, 4.388, 9.642], [6.654, 5.325, 5.858], [0.767, 5.056, 11.363], [2.307, 5.9, 5.597], [6.117, 7.909, 5.218], [5.173, 5.54, 10.946], [0.992, 3.598, 6.791], [4.138, 4.69, 9.889], [8.722, 7.001, 5.389], [10.427, 7.726, 11.663], [6.251, 1.048, 8.365], [8.091, 9.01, 7.671], [4.932, 4.689, 12.258], [3.432, 8.661, 8.243], [2.221, 0.804, 10.531], [6.692, 0.512, 15.077], [0.709, 1.144, 8.238], [6.884, 3.164, 10.511], [4.889, 4.062, 7.37], [0.624, 6.393, 12.378], [2.571, 5.163, 8.072], [4.986, 8.916, 5.843], [1.665, 9.55, 12.371], [1.564, 0.123, 9.19], [1.915, 8.24, 15.829], [0.806, 8.001, 5.35], [0.138, 6.085, 7.015], [6.625, 2.439, 6.22], [5.964, 2.139, 12.976], [6.854, 0.726, 10.971], [6.049, 8.574, 14.45], [10.248, 2.67, 11.806], [8.974, 4.548, 10.17], [4.545, 8.532, 10.792], [2.778, 10.134, 8.236], [0.34, 9.259, 11.443], [1.266, 2.675, 8.126], [3.678, 4.028, 8.437], [6.469, 0.862, 6.74], [4.966, 7.121, 11.436], [5.988, 9.685, 15.696], [7.137, 3.034, 15.213], [7.447, 4.266, 8.0], [7.717, 10.283, 6.684], [4.834, 8.659, 7.449], [3.55, 8.438, 5.156], [6.652, 10.474, 9.577], [1.484, 5.181, 6.846], [7.299, 7.582, 7.434], [4.074, 9.617, 11.919], [7.969, 9.622, 9.153], [0.269, 1.368, 14.129], [5.354, 0.035, 5.815], [4.417, 9.956, 16.0], [2.321, 7.546, 5.778], [9.805, 9.634, 15.705], [10.204, 4.694, 20.259], [3.645, 4.339, 24.793], [6.09, 7.834, 24.84], [7.685, 2.187, 19.144], [6.41, 6.082, 23.028], [7.527, 0.834, 23.308], [7.837, 4.295, 21.177], [3.689, 6.078, 22.832], [0.281, 9.486, 19.17], [5.506, 9.128, 19.752], [8.944, 9.581, 22.832], [7.528, 4.333, 23.314], [8.898, 7.834, 24.789], [3.644, 0.834, 24.784], [2.279, 7.831, 23.31], [6.086, 0.829, 24.833], [3.743, 0.729, 17.46], [2.351, 0.796, 21.116], [2.561, 7.93, 21.125], [9.467, 9.288, 20.734], [5.618, 3.998, 17.438], [8.892, 0.836, 24.785], [7.681, 0.982, 21.281], [10.415, 4.446, 18.15], [10.192, 6.081, 24.417], [4.837, 0.964, 20.724], [2.279, 4.333, 23.314], [4.944, 9.58, 24.412], [6.409, 2.584, 23.026], [1.164, 9.582, 23.03], [7.131, 2.763, 17.272], [10.473, 2.492, 19.057], [6.089, 4.329, 24.844], [8.556, 4.09, 17.506], [8.938, 2.587, 22.832], [4.941, 6.08, 24.42], [2.276, 0.834, 23.313], [3.688, 2.59, 22.834], [8.761, 6.084, 20.709], [7.53, 7.831, 23.314], [3.512, 2.582, 20.712], [1.16, 6.081, 23.023], [10.172, 0.768, 20.883], [3.533, 2.23, 16.041], [10.401, 7.395, 20.93], [9.03, 2.569, 20.648], [8.896, 4.339, 24.79], [3.692, 9.579, 22.828], [1.159, 2.582, 23.023], [8.079, 9.741, 19.268], [7.766, 7.876, 21.117], [2.333, 4.245, 21.17], [10.324, 5.724, 16.53], [1.093, 0.806, 19.389], [2.843, 2.134, 18.841], [10.191, 9.581, 24.419], [1.605, 6.138, 20.572], [0.84, 7.83, 24.84], [0.835, 0.834, 24.842], [4.941, 2.582, 24.419], [3.323, 4.939, 17.187], [0.839, 4.33, 24.84], [2.139, 6.681, 12.768], [3.648, 7.832, 24.782], [3.73, 9.563, 20.661], [10.19, 2.582, 24.417], [7.052, 8.09, 18.729], [3.462, 5.997, 19.496], [6.533, 0.562, 19.73], [6.415, 9.58, 23.02], [8.938, 6.084, 22.832], [0.382, 7.83, 17.308], [9.844, 10.471, 11.96], [5.982, 6.311, 18.838], [4.969, 3.862, 20.007], [8.647, 6.901, 18.813], [2.949, 10.007, 18.854], [6.702, 8.966, 16.956], [5.644, 1.171, 17.893], [2.507, 4.3, 14.448], [0.947, 3.344, 16.597], [7.359, 6.346, 16.082], [4.716, 6.181, 14.948], [8.408, 1.674, 13.386], [2.902, 1.333, 13.035], [3.079, 3.452, 12.071], [9.051, 1.579, 16.532], [1.261, 0.63, 17.043], [6.352, 6.72, 14.716], [3.162, 8.097, 14.176], [9.045, 4.784, 15.006], [10.404, 0.731, 15.86], [1.121, 6.048, 18.685], [4.747, 5.071, 18.716], [7.183, 5.871, 13.469], [10.146, 5.927, 13.537], [2.614, 3.744, 16.071]]}, "structure_after_r2SCAN": {"cell_angstrom": [10.5, 10.5, 30.0], "elements": "Si Si O O Si O O Si O Si Si Si O O O O Si Si O O O O Si O O O O O Si O Si O O O O O Si O Si O Si O O O O O O O O O Si O Si Si Si Si O Si O O O O O Si Si O O O O O O Si O O O O O O Hf O O O O O Hf O O Hf O Hf O O Hf O O O Hf Hf O Hf Hf O O Hf O O O O Hf Hf O Hf Hf Hf O O O O Hf O O O O O O O Hf O Hf Hf O O Hf O O O O Hf Hf Hf O Hf O O Pr O O O O O O O O O O O O O Pr O O Mo Pr Pr Mo O Mo O O Mo", "tags": "10011110111001011101001010100101101010011100011111101000111000010011101011221221211222222111112112122221121222212121111222111111212221212121112211111111111111111111111111", "positions_angstrom": [[5.969, 2.103, 11.285], [10.06, 7.42, 6.254], [2.42, 7.739, 7.393], [3.37, 8.108, 9.749], [9.787, 1.356, 12.665], [0.646, 3.378, 9.426], [6.559, 5.677, 10.078], [6.4, 3.985, 6.801], [5.558, 9.326, 9.858], [2.768, 0.236, 11.924], [6.967, 1.874, 14.088], [7.18, 6.887, 5.948], [9.618, 8.591, 7.306], [4.476, 2.106, 10.791], [2.889, 2.609, 8.317], [0.619, 9.455, 9.816], [10.336, 3.915, 10.693], [7.466, 4.409, 9.64], [6.654, 5.325, 5.858], [0.846, 5.026, 11.305], [2.307, 5.9, 5.597], [6.117, 7.909, 5.218], [5.175, 5.562, 10.929], [0.992, 3.598, 6.791], [4.132, 4.712, 9.88], [8.722, 7.001, 5.389], [10.41, 7.706, 11.644], [6.251, 1.048, 8.365], [8.091, 9.01, 7.671], [4.963, 4.703, 12.236], [3.432, 8.661, 8.243], [2.191, 0.819, 10.504], [6.631, 0.623, 15.08], [0.709, 1.144, 8.238], [6.897, 3.18, 10.494], [4.889, 4.062, 7.37], [0.628, 6.359, 12.336], [2.571, 5.163, 8.072], [4.986, 8.916, 5.843], [1.63, 9.582, 12.346], [1.553, 0.114, 9.174], [1.781, 8.484, 15.726], [0.806, 8.001, 5.35], [0.138, 6.085, 7.015], [6.625, 2.439, 6.22], [5.914, 2.17, 12.925], [6.839, 0.749, 10.956], [5.965, 8.711, 14.342], [10.208, 2.657, 11.764], [8.982, 4.59, 10.176], [4.526, 8.546, 10.79], [2.778, 10.134, 8.236], [0.318, 9.238, 11.408], [1.266, 2.675, 8.126], [3.678, 4.028, 8.437], [6.469, 0.862, 6.74], [4.974, 7.143, 11.427], [5.903, 9.78, 15.631], [7.151, 3.123, 15.089], [7.447, 4.266, 8.0], [7.717, 10.283, 6.684], [4.834, 8.659, 7.449], [3.55, 8.438, 5.156], [6.644, 10.478, 9.577], [1.484, 5.181, 6.846], [7.299, 7.582, 7.434], [4.031, 9.631, 11.91], [7.955, 9.613, 9.155], [0.224, 1.282, 14.043], [5.354, 0.035, 5.815], [4.327, 10.029, 15.892], [2.321, 7.546, 5.778], [9.648, 9.626, 15.742], [10.147, 4.783, 20.143], [3.58, 4.404, 24.682], [6.026, 7.898, 24.73], [7.626, 2.242, 19.033], [6.345, 6.146, 22.917], [7.462, 0.898, 23.197], [7.782, 4.36, 21.061], [3.625, 6.143, 22.721], [0.2, 9.572, 19.062], [5.43, 9.194, 19.654], [8.879, 9.646, 22.72], [7.463, 4.397, 23.203], [8.833, 7.898, 24.678], [3.579, 0.899, 24.672], [2.214, 7.895, 23.199], [6.021, 0.894, 24.722], [3.663, 0.798, 17.372], [2.281, 0.867, 21.009], [2.501, 7.996, 21.01], [9.394, 9.367, 20.628], [5.605, 4.059, 17.338], [8.827, 0.9, 24.674], [7.62, 1.044, 21.168], [10.351, 4.56, 18.033], [10.127, 6.146, 24.306], [4.773, 1.022, 20.638], [2.214, 4.397, 23.204], [4.879, 9.644, 24.301], [6.344, 2.648, 22.915], [1.099, 9.647, 22.919], [7.086, 2.801, 17.171], [10.405, 2.582, 18.953], [6.024, 4.393, 24.733], [8.493, 4.152, 17.38], [8.873, 2.651, 22.721], [4.876, 6.145, 24.309], [2.211, 0.898, 23.202], [3.624, 2.654, 22.723], [8.704, 6.159, 20.602], [7.466, 7.896, 23.203], [3.455, 2.645, 20.609], [1.095, 6.146, 22.912], [10.11, 0.845, 20.781], [3.477, 2.308, 15.962], [10.335, 7.476, 20.824], [8.965, 2.646, 20.536], [8.831, 4.404, 24.679], [3.627, 9.644, 22.717], [1.094, 2.647, 22.912], [8.005, 9.809, 19.163], [7.692, 7.943, 21.001], [2.268, 4.297, 21.06], [10.225, 5.864, 16.456], [1.013, 0.893, 19.288], [2.777, 2.207, 18.74], [10.126, 9.646, 24.308], [1.564, 6.202, 20.47], [0.776, 7.894, 24.729], [0.77, 0.898, 24.731], [4.876, 2.647, 24.308], [3.333, 5.033, 17.079], [0.774, 4.394, 24.729], [2.118, 6.719, 12.749], [3.583, 7.897, 24.671], [3.662, 9.64, 20.557], [10.125, 2.647, 24.306], [6.974, 8.151, 18.655], [3.431, 6.019, 19.437], [6.46, 0.632, 19.633], [6.35, 9.645, 22.909], [8.873, 6.148, 22.721], [0.335, 7.932, 17.268], [9.796, 10.446, 11.873], [5.961, 6.346, 18.801], [4.925, 3.885, 19.901], [8.597, 6.995, 18.703], [2.868, 10.081, 18.754], [6.596, 9.04, 16.878], [5.565, 1.233, 17.796], [2.511, 4.324, 14.325], [0.925, 3.492, 16.515], [7.148, 6.451, 16.001], [4.574, 6.332, 14.757], [8.351, 1.62, 13.301], [2.88, 1.376, 12.991], [3.075, 3.502, 12.049], [9.022, 1.659, 16.418], [1.193, 0.724, 16.95], [6.224, 6.859, 14.582], [3.099, 8.228, 14.109], [8.824, 4.968, 14.982], [10.322, 0.706, 15.786], [1.093, 6.135, 18.583], [4.716, 5.119, 18.627], [7.141, 6.034, 13.375], [10.123, 5.778, 13.407], [2.589, 3.837, 15.974]]}, "notes_on_the_results": {"known_limit": "Where our DFT code holds a lanthanide's 4f shell in the core, it uses pslibrary's PAW files with an added f projector. That projector was set by agreement with VASP, so a repeat in VASP isn't wholly independent. "}, "run_times": ["melt and quench of 2 cells with the learned potential PET-MAD, 64 runs (170 atoms): 4,188 to 8,327 s each on 4 vCPUs (AMD EPYC).", "r²SCAN relaxation in our DFT code, 128 runs (170 atoms): 178 to 1,289 s each on 16 vCPUs (AMD EPYC, Intel Xeon).", "HSE06 single point in our DFT code, 4 runs (170 atoms): 519 to 1,327 s each on 16 vCPUs (AMD EPYC, Intel Xeon)."]}